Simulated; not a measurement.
{"property": "hyperfine couplings of a paramagnetic defect, as ESR and ENDOR would see them", "host": "wurtzite GaN", "formula": "GaN", "defect": "B on a site of Ga", "symbol": "B_Ga", "charge": 1, "spin_S": "1/2", "method": "Every coupling is calculated by DFT, and not measured, in the plane-wave PAW program VASP 6.6.1 (a patched build), with the tensors as in Szász, Hornos, Marsman and Gali (Phys. Rev. B 88, 075202). Each is under its method's name: the screened hybrid HSE06; DD-PBE0, an unscreened hybrid with a share of 1/ε∞ = 0.184 of exact exchange (with ε∞ from r²SCAN in our DFT code); the meta-GGA r²SCAN; or the GGA PBEsol. With less exact exchange a trapped carrier tends to spread further. The cell has 156 sites, on r²SCAN's lattice from our DFT code, with the Γ point alone, a cutoff of 405 eV and the PAW files B, Ga_d_GW and N. The starting structure and the spin came from an earlier search over sites, shapes and spins, in r²SCAN and HSE06 in our DFT code. HSE06 relaxed it at that spin, aiming at forces under 0.05 eV/Å. Each method was then made self-consistent at that one structure and spin, from HSE06's orbitals. To show the one k-point's error, which is probably smaller in the hybrids, PBEsol was also run on a 2×2×2 Monkhorst–Pack mesh. The contact term includes VASP's perturbative term for the core's polarisation at B and N, which VASP finds with a GGA's potential in every method. It leaves out the frozen core's polarisation at Ga. The calculation is scalar-relativistic, with no spin–orbit coupling, and so has no g shift and no orbital term. It has no vibrations either. Nuclear spins, moments and abundances are from EasySpin's table, after Stone (IAEA INDC(NDS)-0658 and 0650).", "lab_check": "For nuclei other than transition-metal guests' own, the method passed its check against 73 measured couplings of 45 centres: HSE06's median error in a coupling's size was 7%, with 65 within 30%. DD-PBE0's was 7%, r²SCAN's 10% and PBEsol's 19%. HSE06's median error in 16 measured quadrupole couplings' sizes was 8%, and 58 of 71 centres had the point group of their source's model. Signs weren't checked, and many of the measured values were read from abstracts or from others' tables. Another 8 measured centres have no finished calculation.", "known_error": "In tests in HSE06 on a few centres, the largest coupling of the atom with the most spin changed by up to 7% in a cell twice as large (5 centres, in SiC, AlN, Si₃N₄ and HfO₂), by up to 3% with a higher cutoff and finer grids (9 centres), and by under 1% when relaxed further (10). In the first two of those tests, weaker couplings changed by up to 11% and 6%. All of those were at the Γ point. For five more centres in smaller cells of InGaZnO₄, In₂O₃ and ZnO, three of them at a mean-value point, the higher cutoff and finer grids changed none by over 4%. In narrower gaps the spin reaches further, and the errors are larger: for Se⁺ in Si, in PBEsol, 512 sites on a mesh changed the nearest Si's coupling by about 20%, and a weaker one by over a factor of two. Each PAW file was tested on a few small radicals or free ions, against all-electron X2C in PySCF in the same functional, with the coupling's operator by our own code. Each isotope below has VASP's error in a for the worst test with s-like spin, and for the worst with pure p or d spin, whose a comes from polarisation alone, where there was such a test. Those errors are percentages of the all-electron HSE06 value, and a positive one lies on the side away from zero. With p or d spin, much of r²SCAN's and PBEsol's difference from HSE06 in a is this error in the core's treatment, so b and the atoms' spins compare the functionals more fairly. The field gradients weren't tested in that way. Quadrupole couplings of B, Zn, Ga, Ge and In may be somewhat off. Searching 61 defects again, with three times the random moves, found a lower state at 7 of their 183 stable charges (4%).", "definitions": "Couplings are for H = S·A·I, with the state's whole spin S, and include the sign of the isotope's magnetic moment. The isotropic part a is the contact term. The axial part b is half of the dipolar principal value of largest size, so an axial tensor has a + 2b along its axis and a − b across it. At g = 2, 28.0 MHz splits a line by 1 mT. Vzz is the electric field gradient's principal value of largest size, and η is |Vxx − Vyy|/|Vzz|. In the methods other than HSE06, b and Vzz are from the principal values whose axes lie nearest to HSE06's. An atom's spin is the net spin, in electrons, of all the space that is nearer to it than to any other atom, so a vacancy's is shared among its neighbours. The parts by angular momentum are those within its PAW sphere, which misses much of a diffuse orbital and can take in some of a neighbour's. Places are in Å from the defect's middle. They and the axes are in the Cartesian frame of the primitive cell below. A small v is a vacancy.", "structure_in_HSE06": {"in_words": "One B lies 0.51 Å from a 4-fold site of Ga, with 3 N at 1.53 Å.", "atoms_as_element_x_y_z_spin": ["B 0.00 0.00 0.00 0.00", "N 1.32 -0.76 -0.10 0.01", "N 0.00 1.53 -0.10 0.01", "N -1.32 -0.76 -0.10 0.01", "N 0.00 0.00 2.75 0.82"]}, "spin_on_all_atoms_by_element": {"HSE06": {"B": 0.0, "Ga": -0.01, "N": 1.01}, "DD-PBE0": {"B": 0.0, "Ga": -0.01, "N": 1.01}, "r²SCAN": {"B": 0.0, "Ga": -0.02, "N": 1.02}, "PBEsol": {"B": 0.0, "Ga": 0.0, "N": 1.0}, "PBEsol on the mesh": {"B": 0.0, "Ga": 0.01, "N": 0.99}}, "isotopes": {"¹¹B": {"I": "3/2", "γ/2π_MHz/T": 13.663, "Q_barn": 0.04059, "natural_abundance_percent": 80.1, "tests_on_radicals": {"with s-like spin": {"all_electron_a_in_HSE06_MHz": 375, "VASP's_error_percent": {"HSE06": 1, "r²SCAN": 2, "PBEsol": 4}}, "with pure p spin": {"all_electron_a_in_HSE06_MHz": -22.0, "VASP's_error_percent": {"HSE06": 99, "r²SCAN": -81, "PBEsol": 5}}, "VASP's_error_in_b_in_HSE06_percent": 2}}, "¹⁴N": {"I": "1", "γ/2π_MHz/T": 3.078, "Q_barn": 0.02044, "natural_abundance_percent": 99.632, "tests_on_radicals": {"with s-like spin": {"all_electron_a_in_HSE06_MHz": 127, "VASP's_error_percent": {"HSE06": 2, "r²SCAN": 13, "PBEsol": 5}}, "with pure p spin": {"all_electron_a_in_HSE06_MHz": 26.2, "VASP's_error_percent": {"HSE06": 6, "r²SCAN": 67, "PBEsol": 22}}, "VASP's_error_in_b_in_HSE06_percent": 3}}, "⁶⁹Ga": {"I": "3/2", "γ/2π_MHz/T": 10.248, "Q_barn": 0.171, "natural_abundance_percent": 60.108, "tests_on_radicals": {"with s-like spin": {"all_electron_a_in_HSE06_MHz": 1783, "VASP's_error_percent": {"HSE06": -1, "r²SCAN": -3, "PBEsol": 0}}, "with pure p spin": {"all_electron_a_in_HSE06_MHz": -310, "VASP's_error_percent": {"HSE06": 22, "r²SCAN": 31, "PBEsol": 5}}, "VASP's_error_in_b_in_HSE06_percent": -2}}}, "about_the_shells": "No symmetry was imposed on the runs. The approximate point group has those of the crystal's operations that keep the nearby atoms within 0.07 Å (0.2 Å in a flexible network, if its bonds match), and the main spins and their couplings within 15%, in HSE06 or on a mesh if one was run. Spins and tensors are averaged over it, since the supercell and its k-point often have less symmetry than the defect. Where they split like nuclei by more than that, the group found is too low. A shell is the nuclei of one element that lie about as far from the defect's middle and whose principal values match within about 5% of the largest, by symmetry or by chance. Its values are their mean, and its place, neighbours and axis are those of one of them. Only the defect's own atoms, those with the most spin and the most strongly coupled are given, and none that lies nearly as close to the defect's image in the next cell. The values are for one frozen structure, whose spin can be gathered on fewer atoms than ESR finds. A real centre that hops or tunnels between like distortions shows their average, and one on another of the host's sites may differ.", "approximate_point_group": "C3v", "shells": [{"nucleus": "¹¹B", "count": 1, "role": "the defect's own", "place_Å": "0.00 0.00 0.00", "from_the_nearest_atom_with_the_most_spin_Å": 2.75, "neighbours": "3 N at 1.53 Å", "spin_on_each_atom": {"HSE06": 0.0, "DD-PBE0": -0.001, "r²SCAN": -0.004, "PBEsol": -0.001, "PBEsol on the mesh": 0.001}, "spin_in_its_sphere_in_HSE06": {"p": -0.005}, "isotropic_a_MHz": {"HSE06": -0.3, "DD-PBE0": -0.09, "r²SCAN": -0.53, "PBEsol": 0.78, "PBEsol on the mesh": 0.73}, "core's_part_of_a_in_HSE06_MHz": 0.92, "axial_b_MHz": {"HSE06": 0.67, "DD-PBE0": 0.6, "r²SCAN": 0.46, "PBEsol": 0.4, "PBEsol on the mesh": 0.51}, "principal_values_in_HSE06_MHz": [1.04, -0.97, -0.97], "axis_of_b_in_HSE06": "0.00 0.00 1.00", "quadrupole_coupling_eQVzz/h_MHz": {"HSE06": 3.68, "DD-PBE0": 3.63, "r²SCAN": 3.64, "PBEsol": 3.37, "PBEsol on the mesh": 3.39}, "η_in_HSE06": 0.0}, {"nucleus": "¹⁴N", "count": 1, "role": "the one with the most spin in HSE06", "place_Å": "0.00 0.00 2.75", "neighbours": "3 Ga at 1.93 Å", "spin_on_each_atom": {"HSE06": 0.817, "DD-PBE0": 0.79, "r²SCAN": 0.768, "PBEsol": 0.6, "PBEsol on the mesh": 0.643}, "spin_in_its_sphere_in_HSE06": {"s": 0.022, "p": 0.525}, "isotropic_a_MHz": {"HSE06": 31.5, "DD-PBE0": 28.6, "r²SCAN": 54.6, "PBEsol": 19.5, "PBEsol on the mesh": 20.8}, "core's_part_of_a_in_HSE06_MHz": -38.1, "axial_b_MHz": {"HSE06": 37.5, "DD-PBE0": 36.6, "r²SCAN": 35.9, "PBEsol": 27.5, "PBEsol on the mesh": 29.4}, "principal_values_in_HSE06_MHz": [106, -6.01, -6.01], "axis_of_b_in_HSE06": "0.00 0.00 1.00", "quadrupole_coupling_eQVzz/h_MHz": {"HSE06": 4.55, "DD-PBE0": 4.36, "r²SCAN": 4.1, "PBEsol": 2.78, "PBEsol on the mesh": 3.15}, "η_in_HSE06": 0.0}, {"nucleus": "⁶⁹Ga", "count": 3, "place_Å": "1.64 -0.94 3.14", "from_the_nearest_atom_with_the_most_spin_Å": 1.93, "neighbours": "4 N at 1.93 to 1.94 Å", "spin_on_each_atom": {"HSE06": -0.005, "DD-PBE0": -0.004, "r²SCAN": -0.006, "PBEsol": -0.001, "PBEsol on the mesh": -0.002}, "spin_in_its_sphere_in_HSE06": {"s": -0.006, "p": -0.011, "d": 0.009}, "isotropic_a_MHz": {"HSE06": -97.7, "DD-PBE0": -93.9, "r²SCAN": -100.0, "PBEsol": -76.8, "PBEsol on the mesh": -80.1}, "axial_b_MHz": {"HSE06": -0.6, "DD-PBE0": -0.8, "r²SCAN": -0.45, "PBEsol": -1.45, "PBEsol on the mesh": -1.55}, "principal_values_in_HSE06_MHz": [-98.9, -97.6, -96.7], "axis_of_b_in_HSE06": "0.50 0.87 0.00", "quadrupole_coupling_eQVzz/h_MHz": {"HSE06": 12.7, "DD-PBE0": 12.5, "r²SCAN": 12.0, "PBEsol": 10.9, "PBEsol on the mesh": 11.3}, "η_in_HSE06": 0.04}, {"nucleus": "¹⁴N", "count": 3, "place_Å": "1.60 -0.92 5.08", "from_the_nearest_atom_with_the_most_spin_Å": 2.98, "neighbours": "4 Ga at 1.94 to 1.95 Å", "spin_on_each_atom": {"HSE06": 0.042, "DD-PBE0": 0.045, "r²SCAN": 0.049, "PBEsol": 0.055, "PBEsol on the mesh": 0.056}, "spin_in_its_sphere_in_HSE06": {"s": 0.002, "p": 0.032}, "isotropic_a_MHz": {"HSE06": 4.12, "DD-PBE0": 3.76, "r²SCAN": 4.93, "PBEsol": 3.06, "PBEsol on the mesh": 2.93}, "core's_part_of_a_in_HSE06_MHz": -2.34, "axial_b_MHz": {"HSE06": 2.45, "DD-PBE0": 2.61, "r²SCAN": 2.79, "PBEsol": 2.96, "PBEsol on the mesh": 3.0}, "principal_values_in_HSE06_MHz": [9.02, 1.69, 1.65], "axis_of_b_in_HSE06": "0.43 -0.25 0.87", "quadrupole_coupling_eQVzz/h_MHz": {"HSE06": 0.2, "DD-PBE0": 0.22, "r²SCAN": 0.23, "PBEsol": 0.28, "PBEsol on the mesh": 0.28}, "η_in_HSE06": 0.45}, {"nucleus": "⁶⁹Ga", "count": 3, "place_Å": "1.57 -0.90 -2.13", "from_the_nearest_atom_with_the_most_spin_Å": 5.2, "neighbours": "4 N at 1.93 to 2.05 Å", "spin_on_each_atom": {"HSE06": 0.001, "DD-PBE0": 0.001, "r²SCAN": 0.001, "PBEsol": 0.001, "PBEsol on the mesh": 0.001}, "spin_in_its_sphere_in_HSE06": {"p": 0.001, "d": 0.001}, "isotropic_a_MHz": {"r²SCAN": -10.2, "PBEsol": -10.4, "PBEsol on the mesh": -7.94}, "axial_b_MHz": {"HSE06": 1.05, "DD-PBE0": 1.1, "r²SCAN": 1.16, "PBEsol": 1.1, "PBEsol on the mesh": 1.26}, "principal_values_in_HSE06_MHz": [-8.36, -8.3, -5.19], "axis_of_b_in_HSE06": "-0.04 0.02 1.00", "quadrupole_coupling_eQVzz/h_MHz": {"HSE06": 24.8, "DD-PBE0": 24.6, "r²SCAN": 24.0, "PBEsol": 23.1, "PBEsol on the mesh": 23.4}, "η_in_HSE06": 0.03}, {"nucleus": "⁶⁹Ga", "count": 6, "place_Å": "-1.60 2.77 5.71", "from_the_nearest_atom_with_the_most_spin_Å": 4.35, "neighbours": "4 N at 1.95 Å", "spin_on_each_atom": {"HSE06": 0.001, "DD-PBE0": 0.001, "r²SCAN": 0.001, "PBEsol": 0.001, "PBEsol on the mesh": 0.001}, "spin_in_its_sphere_in_HSE06": {"d": 0.001}, "isotropic_a_MHz": {"HSE06": -5.71, "DD-PBE0": -6.05, "r²SCAN": -8.07, "PBEsol": -7.79, "PBEsol on the mesh": -7.84}, "axial_b_MHz": {"HSE06": 0.79, "DD-PBE0": 0.86, "r²SCAN": 0.88, "PBEsol": 1.03, "PBEsol on the mesh": 1.11}, "principal_values_in_HSE06_MHz": [-6.67, -6.33, -4.14], "axis_of_b_in_HSE06": "0.90 -0.38 -0.24", "quadrupole_coupling_eQVzz/h_MHz": {"HSE06": 1.35, "DD-PBE0": 1.39, "r²SCAN": 1.45, "PBEsol": 1.58, "PBEsol on the mesh": 1.55}, "η_in_HSE06": 0.41}, {"nucleus": "⁶⁹Ga", "count": 1, "place_Å": "0.00 0.00 5.71", "from_the_nearest_atom_with_the_most_spin_Å": 2.96, "neighbours": "4 N at 1.95 Å", "spin_on_each_atom": {"HSE06": -0.003, "DD-PBE0": -0.003, "r²SCAN": -0.004, "PBEsol": -0.002, "PBEsol on the mesh": -0.002}, "spin_in_its_sphere_in_HSE06": {"p": -0.002, "d": -0.001}, "isotropic_a_MHz": {"HSE06": -5.49, "DD-PBE0": -5.14, "r²SCAN": -6.85, "PBEsol": -10.1, "PBEsol on the mesh": -8.63}, "axial_b_MHz": {"HSE06": 0.33, "DD-PBE0": 0.33, "r²SCAN": 0.25, "PBEsol": 0.39, "PBEsol on the mesh": 0.46}, "principal_values_in_HSE06_MHz": [-5.81, -5.81, -4.83], "axis_of_b_in_HSE06": "0.00 0.00 1.00", "quadrupole_coupling_eQVzz/h_MHz": {"HSE06": 0.26, "DD-PBE0": 0.25, "r²SCAN": 0.42, "PBEsol": 0.62, "PBEsol on the mesh": 0.6}}], "agreement_between_methods": {"about": "Each is against HSE06. The overlap is 1 − Σ|s − s′|/Σ(|s| + |s′|) over all atoms, and is 1 where their spins are the same. The counts and the mean are over the shells above that have a principal value of 5 MHz or more in HSE06, and the mean is of the changes' sizes, in the principal value whose axis lies nearest to that of HSE06's largest.", "DD-PBE0": {"overlap_of_the_atoms'_spins": 0.97, "shells_with_the_same_sign_of_a": "6 of 6", "same_strongest_shell": true, "mean_change_in_the_largest_principal_value_percent": 5}, "r²SCAN": {"overlap_of_the_atoms'_spins": 0.94, "shells_with_the_same_sign_of_a": "6 of 6", "same_strongest_shell": true, "mean_change_in_the_largest_principal_value_percent": 22}, "PBEsol": {"overlap_of_the_atoms'_spins": 0.79, "shells_with_the_same_sign_of_a": "6 of 6", "same_strongest_shell": false, "mean_change_in_the_largest_principal_value_percent": 34}}, "host_crystal": {"space_group": "P6_3mc", "primitive_cell_Å": ["3.1839 0.0000 0.0000", "-1.5920 2.7574 0.0000", "0.0000 0.0000 5.1846"], "supercell_matrix": [[3, -1, 1], [-2, -3, 2], [1, -2, -2]], "nearest_image_Å": 12.6}, "run_times": ["a rough start in PBEsol or PBEsol+U, an HSE06 relaxation, and the couplings in HSE06 and then in the three other methods, and in PBEsol on a mesh, in VASP (156 atoms): 6,596 s on 32 vCPUs (AMD EPYC)."]}